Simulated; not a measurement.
{"formula": "RbCeCoF6", "space_group": "Imma", "property": "magnetic ordering temperature, exchange couplings and magnons", "method": {"name": "r²SCAN+U (U = 1 eV on Ce and 2.3 eV on Co) fit to collinear orders' energies, with a classical Monte Carlo", "program": "The DFT code and UppASD 6.0.2", "known_error": "On oxides and fluorides with a U it was mostly too low, and came within a quarter of the measured ordering temperature for 7 of 9 in our first test but only 1 of 11 in a second, where it gave 0.1 to 2 times the measured one, and it was far too high for a ferromagnetic iodide."}, "notes": ["These values belong to the calculated collinear order, which may well not be the real one, and another order would have others.", "The couplings are from the energies of collinear orders, with the relaxed crystal held. 14 runs were made, in cells of up to 36 atoms. The k-meshes have 18 to 27 points.", "The Curie–Weiss temperature is much rougher than an ordering temperature, and can have the wrong sign where couplings compete.", "With a U the couplings and magnons may still be too strong. Classical spins order too low, which can hide that in the temperature.", "The remaining notes are on the crystal's structure and ground state.", "In our tests on five chlorides and bromides, the gap in r²SCAN with a U was up to 1.5 eV too narrow. We have tested no fluoride, whose gap may be several eV too narrow.", "r²SCAN+U can choose the wrong magnetic order, or give one to a crystal that really has none."], "caution": "Some of these results are doubtful; see the notes after them.", "structure": {"cell": {"a": 7.341, "b": 7.896, "c": 10.307}, "sites": [["Rb", "4e", 0, 0.25, 0.583], ["Ce", "4a", 0, 0, 0], ["Co", "4c", 0.25, 0.25, 0.25], ["F", "4e", 0, 0.25, 0.1577], ["F", "4e", 0, 0.25, 0.8778], ["F", "16j", 0.2251, 0.0645, 0.3839]], "relaxed_in": "r²SCAN+U (U = 1 eV on Ce and 2.3 eV on Co)", "starting_structure": "a calculated one from the Alexandria database"}, "values": {"neel_temperature_K": null}, "ground_state": {"method": "r²SCAN+U", "program": "dft", "energy_above_hull_meV_per_atom": 85, "magnetic_order": "antiferromagnetic", "kind_of_order_is_decided_in_this_method": false}, "notes_on_the_results": {"notes": ["Because of the f moments of Ce, none of the figures below is given as a value.", "They are fitted to E = −Σ J e·e over pairs of unit vectors, so a positive J favours parallel spins. There are 7 couplings, out to 6.7 Å, which take in those of longer bonds. Of the couplings, 2 are too small to tell from none, and taken as none. The fit misses the energies by 0.00 meV per spin, where those energies span 2.0 meV per spin. The spins are Ce 1.0 and Co 3.0 μB, by the orders' net moments. Spin–orbit coupling is left out, and the functional describes the f moments of Ce badly, so what follows may be far from the truth.", "The chief couplings in meV, each with the first atom's number of such neighbours and how their spins lie: Co–Co −1.68 (2 at 3.67 Å, opposed), −0.14 (4 at 6.49 Å, opposed); Ce–Co −0.01 (4 at 3.73 Å, half opposed), 0.00 (4 at 6.39 Å, half opposed); Ce–Ce −0.02 (2 at 3.95 Å, opposed).", "All of one atom's couplings add up to: Ce +0.05, Co +3.93 meV. In such a sum each counts as positive where it favours this order. In the model, parallel spins lie 2.0 meV per spin above this order, with the structure held.", "In the model this order is stable against every small turn, so no spiral, canting or other order lies lower.", "In a classical Monte Carlo (UppASD) it orders at 7.1 K, against 15 K in mean field. The Curie–Weiss temperature is −14 K for these classical spins.", "Magnons, by UppASD's linear spin-wave theory without anisotropy: their band is 2.6 meV wide, and the lowest branch's long waves travel at up to 0.06 km/s. Another branch, with little or no gap, reaches 1.3 km/s, by the same theory in our own scripts. The second is taken as the magnons' speed.", "With the same couplings, quantum spins that all had one S would have mean-field and Curie–Weiss temperatures (S + 1)/S times as large as these classical ones. But the model's moments differ in size, and if the real spins do too, no such factor holds.", "The remaining notes are on the crystal's structure and ground state.", "The magnetic order is undecided, since the lowest states are too close to rank with confidence."]}, "run_times": {"this_property": ["r²SCAN+U single point, 5 runs (18 atoms, 3×3×3 k-mesh, spin-polarised): 53 s to 2.0 min each on 4 vCPUs (Intel Xeon), summing to 7.5 min.", "r²SCAN+U single point, 9 runs (36 atoms, spin-polarised): from 55 s to 88 s (both of those: 18 k-points) on 16 vCPUs (Intel Xeon), summing to 10 min.", "UppASD, classical Heisenberg Monte Carlo temperature scan with the model's ground state and spin waves (4 spins and 24 couplings per cell, supercells of some thousands of spins): 24 s on 16 vCPUs (AMD EPYC).", "Together these used 3.3 vCPU-hours."]}}